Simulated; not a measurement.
{"formula": "Ca5O4(OH)2", "space_group": "P-3m1", "property": "effective masses", "method": {"name": "r²SCAN+rVV10 without spin–orbit coupling or phonons, as the bare bands' conductivity masses, averaged over each edge's carriers at 300 K", "program": "The DFT code and BoltzTraP2 26.3.1", "known_error": "In our tests against HSE06 with spin–orbit coupling, r²SCAN's mean masses were 8% off for the electrons of 12 semiconductors and 13% off for the holes of nine, which were mostly too light."}, "notes": ["A carrier's mass is the harmonic mean over directions.", "The distance to the next band is the least at one k-point, among the states within 0.1 eV of the edge.", "Values are capped at 50 mₑ. A heavier mass is only rough, and the interpolation's noise can make it far too light.", "The remaining notes are on the crystal's structure and ground state.", "The gap in r²SCAN+rVV10 is typically 20 to 30% too narrow, by our tests."], "structure": {"cell": {"a": 3.416, "c": 16.144}, "sites": [["Ca", "1a", 0, 0, 0], ["Ca", "2d", "1/3", "2/3", 0.1699], ["Ca", "2d", "1/3", "2/3", 0.6595], ["O", "2c", 0, 0, 0.2549], ["O", "2d", "1/3", "2/3", 0.4149], ["O", "2d", "1/3", "2/3", 0.9151], ["H", "2d", "1/3", "2/3", 0.4744]], "relaxed_in": "r²SCAN+rVV10", "starting_structure": "a calculated one, made by putting other elements into a structure from the Materials Project or the Crystallography Open Database and relaxing it with the learned potential PET-OMat"}, "values": {"electron_mass_mₑ": 0.87, "electron_masses_by_direction_mₑ": {"in the ab plane": 0.65, "along c": 2.8}, "electron_density_of_states_mass_mₑ": 2.0, "effective_density_of_conduction_states_at_300_K_per_cm3": 7e+19, "conduction_bottom_at": "M", "distance_to_the_next_conduction_band_eV": 0.54, "hole_mass_mₑ": 2.7, "hole_masses_by_direction_mₑ": {"in the ab plane": 1.8, "along c": "over 50"}, "hole_density_of_states_mass_mₑ": 4.2, "effective_density_of_valence_states_at_300_K_per_cm3": 2.1e+20, "valence_top_at": "Γ", "distance_to_the_next_valence_band_eV": 0.0}, "ground_state": {"method": "r²SCAN+rVV10", "program": "dft", "energy_above_hull_meV_per_atom": 18, "magnetic_order": "none"}, "notes_on_the_results": {"notes": ["Holes, whose edge lies at Γ: 1.80 mₑ in the ab plane and 130 along c, with a harmonic mean of 2.68. Their density-of-states mass, with all bands and valleys, is 4.18 mₑ. Two bands meet at the edge, to within 5 meV."]}, "run_times": {"this_property": ["r²SCAN+rVV10 single point with band energies (13 atoms, 98 k-points, bands at 38 k-points): 19 s on 4 vCPUs (Intel Xeon).", "r²SCAN+rVV10 single point with band energies, 5 runs (13 atoms, 98 k-points): from 7 s (bands at 135 k-points) to 11 s (bands at 151 k-points) on 16 vCPUs, summing to 44 s.", "BoltzTraP2, band interpolation and Boltzmann transport (13 atoms, 6 bands, 541 irreducible k-points): 19 s on 4 vCPUs (AMD EPYC).", "Together these used 14 vCPU-minutes."]}}